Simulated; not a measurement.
{"formula": "MgSn(AsO4)2", "space_group": "C2/m", "property": "relaxed structure and formation energy", "method": {"name": "r²SCAN", "program": "dft", "known_error": "On oxides and halides in our tests, it missed measured formation enthalpies by 0.07 eV per atom and volumes by 1% on average. Its competing phases and elements may have used any of our builds. Put on one zero, their energies agreed within 0.13 meV per atom in nine of ten, but about one magnetic run in fifty ended in another state."}, "notes": ["A learned potential took the relaxation's first steps, and DFT finished it. No distortion of lower symmetry was looked for, except any that an order of spins or orbitals brings, so the crystal may be unstable against one.", "The values with spin–orbit coupling rest on a further run, with no atom moved. All the others leave it out.", "The hull is built from a list of measured and predicted phases of these elements, in the same method. Most of those were relaxed by a learned potential and then loosely by DFT, which in a few left the potential's cell as it was.", "A label such as O1 counts that element's sites, in the structure's order.", "Through its 6 O, Mg shares edges with 2 Sn, and corners with 6 As. Through its 6 O, Sn shares edges with 2 Mg, and corners with 6 As. Through its 4 O, As shares corners with 3 Mg and 3 Sn.", "Our list of phases has no other structure of this formula, so none was compared.", "The gap in r²SCAN is typically 20 to 30% too narrow, by our tests."], "values": {"formation_energy_eV_per_atom": -1.764, "energy_above_hull_meV_per_atom": 31, "cohesive_energy_eV_per_atom": 4.55, "band_gap_eV": 2.54, "gap_is_direct": false, "least_direct_gap_eV": 2.55, "density_g_per_cm3": 4.75, "volume_Å3_per_atom": 12.26, "magnetic_order": "none", "formation_energy_with_spin_orbit_eV_per_atom": -1.762, "band_gap_with_spin_orbit_eV": 2.55, "least_direct_gap_with_spin_orbit_eV": 2.56, "dimensions_of_bonding": 3, "is_polar": false, "nearest_neighbours_Å": {"As–O": 1.63, "Mg–O": 1.98, "Sn–O": 2.02}, "neighbours": {"Mg": "6 O (2 at 1.98 and 4 at 2.20 Å) [MgO₆ octahedron, uneven bonds, angles 77 to 103°]", "Sn": "6 O (2 at 2.02 and 4 at 2.09 Å) [SnO₆ octahedron, angles 81 to 99°]", "As": "4 O (1 at 1.63, 1 at 1.69 and 2 at 1.72 Å) [AsO₄ tetrahedron, angles 106 to 117°]", "O1": "1 As at 1.63 Å and 1 Mg at 1.98 Å", "O2": "1 As at 1.69 Å and 1 Sn at 2.02 Å (As–O–Sn 127°)", "O3": "1 As at 1.72 Å, 1 Sn at 2.09 Å and 1 Mg at 2.20 Å"}, "shortest_distances_of_other_pairs_Å": {"Mg–Sn": 3.29}, "lowest_mixture_of_other_formulas": [{"formula": "MgAs2O6", "space_group": "P-31m", "share_of_atoms": 0.75, "formation_energy_eV_per_atom": -1.771, "structure_is_by_analogy": true}, {"formula": "SnO2", "space_group": "P4_2/mnm", "share_of_atoms": 0.25, "formation_energy_eV_per_atom": -1.869, "structure_is_from": "the Materials Project"}], "energy_above_that_mixture_meV_per_atom": 31}, "structure": {"cell": {"a": 8.145, "b": 5.498, "c": 6.575, "beta": 91.11}, "sites": [["Mg", "2a", 0, 0, 0], ["Sn", "2c", 0, 0, 0.5], ["As", "4i", 0.35, 0, 0.2505], ["O", "4i", 0.2416, 0, 0.0391], ["O", "4i", 0.246, 0, 0.4702], ["O", "8j", 0.0246, 0.2474, 0.7403]], "relaxed_in": "r²SCAN", "before_relaxation": {"source": "a calculated one, made by putting other elements into a structure from the Materials Project or the Crystallography Open Database and relaxing it with the learned potential PET-OMat", "space_group": "C2/m", "cell": {"a": 8.306, "b": 5.579, "c": 6.704, "beta": 91.22}, "sites": [["Mg", "2a", 0, 0, 0], ["Sn", "2c", 0, 0, 0.5], ["As", "4i", 0.3479, 0, 0.2526], ["O", "4i", 0.2385, 0, 0.0418], ["O", "4i", 0.2449, 0, 0.4731], ["O", "8j", 0.0257, 0.2471, 0.7402]]}}, "notes_on_the_results": {"notes": ["The formation energy is relative to hcp Mg, grey Sn, black As (not its usual form) and O₂ molecules.", "No moments survive from a start with parallel spins.", "The band gap is indirect, from the zone-boundary point k = (0, 0, 0.5) to Γ. The least direct gap lies at Γ. Here k is in the reciprocal axes of the conventional cell."]}, "run_times": {"relaxation_and_ground_state": ["The learned potential PET-MAD, first guess at the structure, which DFT may not use (12 atoms): 12 s on 4 vCPUs (Intel Xeon).", "r²SCAN single point, 3 runs (12 atoms): from 7 s (48 k-points) to 13 s (288 k-points) on 4 vCPUs, summing to 30 s.", "r²SCAN relaxation (12 atoms, 60 k-points, 6 steps): 9 s on 4 vCPUs (Intel Xeon 6975P-C).", "r²SCAN single point with band energies (12 atoms, 60 k-points, bands at 130 k-points): 8 s on 16 vCPUs (AMD EPYC).", "r²SCAN single point with band energies (12 atoms, 60 k-points, bands at 20 k-points): 8 s on 4 vCPUs (AMD EPYC).", "r²SCAN+SOC single point with band energies (12 atoms, 48 k-points, bands at 12 k-points): 9 s on 16 vCPUs (AMD EPYC).", "Together these used 8.5 vCPU-minutes."]}}